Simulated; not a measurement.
{"material": "amorphous Ta₀.₉Si₀.₁O₂.₄₅ on Ge", "family": "amorphous insulators on silicon, germanium and other cubic channels", "design": {"channel": "Ge", "host": "Ta", "guest": "Si", "share": 0.1, "nitrogen": 0}, "what": "one cell of amorphous Ta₀.₉Si₀.₁O₂.₄₅", "formula": "Ta26O71Si3", "method": "Quenched from the melt with the learned potential PET-MAD, which also gave the vibrations, and relaxed with its cell in r²SCAN (our DFT code). The gap with vibrations is from one snapshot, so its difference from the gap at rest is noisy. A gap is at Γ. It passes over one filled level for every 20 anions, and up to as many empty ones that are spread over fewer than ten atoms. The optical permittivity is from r²SCAN in VASP.", "check_against_measurements": {"summary": "This method failed its check, against internal photoemission from one group on 12 channels and photoemission from seven groups on silicon. Between channels, a change in the insulator's conduction edge over the channel's valence edge was 0.68 eV off (root mean square), where 0.5 was allowed and predicting no change gives 0.70. A change of insulator was 0.69 eV off for electrons, against 0.64, and 0.87 for holes, against 0.92. Without silica, both were about twice as far off as predicting no change. Against internal photoemission, the conduction edges of insulators other than silica lay 0.5 eV too low on silicon, on average, and 0.5 eV too high on germanium. Barriers for holes were 0.7 eV too high on average, and Al₂O₃'s and HfO₂'s on silicon 0.9 to 2.3 eV too high. Nine of the alloy channels weren't compared, SiGe among them. The channel's gap, which the barrier for electrons subtracts, is unchecked, as are the density, the permittivity and the bonds.", "properties": {}}, "caveats": ["By our own rule, a cell is partly crystallised if its cations' strongest Bragg peak is over half a perfect crystal's. Glassy ones have 0.15 to 0.4 of it, and some lie between.", "The hybrid's gaps of these glasses can miss those of real films by about 2 eV either way. Silica's is 9.9 eV against a measured 8.9 (Afanas'ev and Stesmans, 2000)."], "quench_ps": 13.8, "partly_crystallised": false, "density_g_cm3": 6.158, "optical_permittivity_zz": 3.654, "gap_ev": {"r2scan": 4.129, "hse06": 5.205, "dielectric_dependent_pbe0": 6.194, "dielectric_dependent_pbe0_with_vibrations": 5.875}, "cations": {"Si": {"anions_around": 4.0, "median_bond_angstrom": 1.63}, "Ta": {"anions_around": 5.462, "median_bond_angstrom": 1.947}}, "largest_force_left_ev_angstrom": 0.049, "structure_from_learned_potential": {"lattice_angstrom": [[11.634, 0.0, 0.0], [0.0, 11.634, 0.0], [0.0, 0.0, 11.634]], "sites_fractional": [["O", 0.1217, 0.3746, 0.6232], ["Ta", 0.1981, 0.7306, 0.7068], ["O", 0.8759, 0.5572, 0.7434], ["O", 0.535, 0.661, 0.983], ["Ta", 0.2236, 0.3574, 0.3119], ["O", 0.9454, 0.0405, 0.0862], ["O", 0.3419, 0.2822, 0.6667], ["Ta", 0.9934, 0.4362, 0.1608], ["O", 0.1745, 0.7056, 0.1696], ["O", 0.9385, 0.833, 0.919], ["Ta", 0.0102, 0.4994, 0.6569], ["O", 0.8965, 0.4396, 0.0122], ["O", 0.271, 0.3933, 0.4555], ["O", 0.4646, 0.0285, 0.5717], ["O", 0.4871, 0.21, 0.0499], ["Ta", 0.4106, 0.5761, 0.889], ["Ta", 0.0556, 0.1395, 0.4315], ["Ta", 0.8561, 0.9489, 0.9969], ["O", 0.3189, 0.6063, 0.0178], ["Ta", 0.5546, 0.0968, 0.45], ["O", 0.2489, 0.0753, 0.7058], ["O", 0.4586, 0.2217, 0.4816], ["O", 0.7755, 0.8971, 0.1227], ["Si", 0.7789, 0.5141, 0.9996], ["O", 0.3283, 0.2519, 0.2338], ["O", 0.9111, 0.0169, 0.7598], ["O", 0.816, 0.238, 0.6789], ["O", 0.0241, 0.4111, 0.8092], ["O", 0.6403, 0.7374, 0.2633], ["O", 0.9205, 0.2226, 0.4557], ["O", 0.0465, 0.0895, 0.5942], ["O", 0.4783, 0.5451, 0.1955], ["Ta", 0.4438, 0.1498, 0.1944], ["O", 0.5403, 0.5752, 0.7699], ["O", 0.7857, 0.6725, 0.4389], ["O", 0.4124, 0.0584, 0.3403], ["O", 0.0791, 0.1678, 0.8516], ["O", 0.6046, 0.6643, 0.5403], ["O", 0.7286, 0.3446, 0.3771], ["O", 0.273, 0.7647, 0.56], ["Ta", 0.5826, 0.3239, 0.9715], ["Ta", 0.0049, 0.2998, 0.9158], ["Si", 0.3296, 0.7541, 0.433], ["O", 0.0631, 0.6707, 0.7958], ["O", 0.0104, 0.0135, 0.3458], ["O", 0.0787, 0.4433, 0.2962], ["O", 0.033, 0.7156, 0.3481], ["O", 0.6925, 0.4397, 0.9225], ["Ta", 0.9241, 0.745, 0.4624], ["Ta", 0.5797, 0.6473, 0.1379], ["O", 0.3041, 0.6415, 0.3573], ["O", 0.9869, 0.6483, 0.5716], ["O", 0.2682, 0.4698, 0.2002], ["O", 0.6925, 0.1607, 0.4978], ["O", 0.1156, 0.2316, 0.3141], ["O", 0.8032, 0.104, 0.2592], ["O", 0.6179, 0.2318, 0.8417], ["Ta", 0.4398, 0.9, 0.2807], ["Ta", 0.7914, 0.3069, 0.5315], ["O", 0.8221, 0.8632, 0.3543], ["O", 0.9766, 0.6015, 0.1577], ["O", 0.8848, 0.3337, 0.2141], ["Si", 0.0421, 0.7161, 0.2074], ["O", 0.1299, 0.882, 0.7353], ["O", 0.2232, 0.1349, 0.4798], ["O", 0.3203, 0.7073, 0.8004], ["O", 0.4709, 0.7791, 0.4218], ["Ta", 0.2772, 0.4283, 0.6325], ["O", 0.3197, 0.4801, 0.7848], ["O", 0.818, 0.6386, 0.9503], ["O", 0.7124, 0.551, 0.1177], ["O", 0.6783, 0.305, 0.1076], ["O", 0.2957, 0.8664, 0.3517], ["O", 0.9867, 0.838, 0.1749], ["Ta", 0.0917, 0.0436, 0.7357], ["O", 0.0828, 0.3429, 0.0581], ["O", 0.432, 0.9935, 0.1414], ["Ta", 0.8872, 0.9578, 0.243], ["O", 0.698, 0.8833, 0.5418], ["Ta", 0.5676, 0.5338, 0.6199], ["O", 0.4295, 0.7603, 0.1811], ["O", 0.861, 0.232, 0.9075], ["O", 0.4647, 0.4286, 0.9528], ["O", 0.669, 0.4095, 0.5945], ["O", 0.7427, 0.034, 0.9231], ["Ta", 0.3149, 0.6229, 0.1869], ["Ta", 0.7536, 0.151, 0.8029], ["Ta", 0.3423, 0.1426, 0.5828], ["Ta", 0.7435, 0.2534, 0.2472], ["O", 0.6948, 0.0374, 0.7014], ["Ta", 0.9027, 0.6948, 0.8269], ["O", 0.7959, 0.7887, 0.7427], ["O", 0.9076, 0.4253, 0.5574], ["O", 0.4209, 0.5018, 0.5722], ["O", 0.5829, 0.1807, 0.2779], ["O", 0.5879, 0.9415, 0.3569], ["Ta", 0.6496, 0.7795, 0.4226], ["O", 0.1759, 0.5751, 0.6393], ["Ta", 0.806, 0.9242, 0.659], ["O", 0.9293, 0.8807, 0.5577]]}, "structure_after_r2scan": {"lattice_angstrom": [[11.672, 0.313, -0.054], [0.313, 11.6, -0.353], [-0.054, -0.353, 11.818]], "sites_fractional": [["O", 0.1187, 0.3802, 0.6142], ["Ta", 0.1934, 0.7334, 0.7011], ["O", 0.8647, 0.5629, 0.7359], ["O", 0.5166, 0.6624, 0.9846], ["Ta", 0.2298, 0.3494, 0.3063], ["O", 0.9599, 0.04, 0.0844], ["O", 0.3355, 0.2868, 0.6682], ["Ta", 0.9838, 0.4398, 0.1596], ["O", 0.1618, 0.6774, 0.1714], ["O", 0.9478, 0.82, 0.9316], ["Ta", 0.0033, 0.5091, 0.6493], ["O", 0.8902, 0.4457, 0.0084], ["O", 0.2723, 0.3916, 0.4498], ["O", 0.4781, 0.0371, 0.5775], ["O", 0.4944, 0.203, 0.0549], ["Ta", 0.3962, 0.5715, 0.8882], ["Ta", 0.0645, 0.1428, 0.435], ["Ta", 0.8661, 0.9507, 0.9996], ["O", 0.3096, 0.5959, 0.0195], ["Ta", 0.5563, 0.1016, 0.4523], ["O", 0.2576, 0.0723, 0.704], ["O", 0.4516, 0.2235, 0.4861], ["O", 0.7847, 0.9139, 0.123], ["Si", 0.7688, 0.5218, 0.0004], ["O", 0.3275, 0.2263, 0.2321], ["O", 0.9237, 0.0199, 0.7611], ["O", 0.8153, 0.2377, 0.681], ["O", 0.0198, 0.4225, 0.8027], ["O", 0.6025, 0.7688, 0.2622], ["O", 0.9196, 0.2158, 0.4607], ["O", 0.0534, 0.0913, 0.5944], ["O", 0.4839, 0.5434, 0.187], ["Ta", 0.4587, 0.134, 0.1906], ["O", 0.5286, 0.572, 0.7758], ["O", 0.7738, 0.6732, 0.3869], ["O", 0.4291, 0.0524, 0.3388], ["O", 0.084, 0.1808, 0.8439], ["O", 0.6158, 0.6543, 0.5508], ["O", 0.7249, 0.3495, 0.3867], ["O", 0.2714, 0.7676, 0.5617], ["Ta", 0.577, 0.3219, 0.9788], ["Ta", 0.0015, 0.3167, 0.9074], ["Si", 0.327, 0.7561, 0.4354], ["O", 0.0491, 0.6706, 0.769], ["O", 0.0314, 0.0201, 0.3376], ["O", 0.089, 0.4462, 0.2774], ["O", 0.0241, 0.7158, 0.3502], ["O", 0.6804, 0.438, 0.9368], ["Ta", 0.9048, 0.7494, 0.4531], ["Ta", 0.5645, 0.6569, 0.1343], ["O", 0.2964, 0.6452, 0.3547], ["O", 0.9577, 0.6355, 0.5492], ["O", 0.2903, 0.4536, 0.2055], ["O", 0.6944, 0.1634, 0.4966], ["O", 0.1141, 0.2401, 0.3274], ["O", 0.8154, 0.1186, 0.2557], ["O", 0.6216, 0.2268, 0.8486], ["Ta", 0.4547, 0.8868, 0.2897], ["Ta", 0.7901, 0.3029, 0.5379], ["O", 0.8484, 0.8838, 0.3542], ["O", 0.9564, 0.6046, 0.1631], ["O", 0.8769, 0.3469, 0.2159], ["Si", 0.0334, 0.7104, 0.2119], ["O", 0.1325, 0.887, 0.7418], ["O", 0.2302, 0.1286, 0.4823], ["O", 0.3066, 0.7064, 0.8033], ["O", 0.4686, 0.7589, 0.4308], ["Ta", 0.2724, 0.432, 0.6226], ["O", 0.3071, 0.4851, 0.778], ["O", 0.7999, 0.6391, 0.9419], ["O", 0.7104, 0.5725, 0.1192], ["O", 0.6667, 0.3171, 0.1196], ["O", 0.3086, 0.8731, 0.3632], ["O", 0.9942, 0.8365, 0.174], ["Ta", 0.1014, 0.0514, 0.7334], ["O", 0.0778, 0.3481, 0.0509], ["O", 0.4642, 0.9716, 0.1494], ["Ta", 0.9023, 0.968, 0.2429], ["O", 0.7412, 0.8392, 0.5398], ["Ta", 0.5609, 0.5323, 0.6266], ["O", 0.4068, 0.7532, 0.1825], ["O", 0.8649, 0.2386, 0.9007], ["O", 0.4549, 0.4208, 0.9432], ["O", 0.6595, 0.4022, 0.6054], ["O", 0.7581, 0.038, 0.9166], ["Ta", 0.3115, 0.6112, 0.1895], ["Ta", 0.7624, 0.1513, 0.8016], ["Ta", 0.3453, 0.1419, 0.5885], ["Ta", 0.7415, 0.2649, 0.251], ["O", 0.7119, 0.0371, 0.6858], ["Ta", 0.894, 0.6939, 0.8311], ["O", 0.7995, 0.8035, 0.7577], ["O", 0.8991, 0.4205, 0.5629], ["O", 0.416, 0.5052, 0.5733], ["O", 0.5891, 0.177, 0.2793], ["O", 0.5901, 0.9296, 0.3977], ["Ta", 0.6404, 0.7635, 0.435], ["O", 0.1702, 0.5804, 0.621], ["Ta", 0.8292, 0.9213, 0.6634], ["O", 0.9518, 0.8724, 0.5631]]}, "run_times": ["r²SCAN and HSE06 on the channel's crystal in our DFT code (8 atoms): 44 s on 16 vCPUs (Intel Xeon).", "melt, quench and vibrations of the glass with PET-MAD, 6 runs (100 atoms): 1,555 to 1,980 s each on 4 vCPUs (AMD EPYC).", "r²SCAN relaxation of the glass in our DFT code, 6 runs (100 atoms): 198 to 371 s each on 16 vCPUs (AMD EPYC, Intel Xeon).", "levels of the glass in our DFT code, once with HSE06 and twice with dielectric-dependent PBE0, 6 runs (100 atoms): 230 to 503 s each on 16 vCPUs (AMD EPYC, Intel Xeon).", "melt and quench of the insulator on the channel with PET-MAD, 10 runs (228 atoms): 847 to 4,644 s each on 16 vCPUs (AMD EPYC, Intel Xeon).", "r²SCAN relaxation of the stack in our DFT code, 10 runs (228 atoms): 261 to 422 s each on 16 vCPUs (AMD EPYC, Intel Xeon)."]}